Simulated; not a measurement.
{"formula": "Rh2Ga", "space_group": "I4/mmm", "property": "plasma frequency and Fermi velocity", "method": {"name": "r²SCAN", "program": "The DFT code and BoltzTraP2 26.3.1", "known_error": "In our tests on 28 metals, its plasma frequencies missed the measured ones by 13% in the median and were mostly too high, most of all in the magnets Fe and FeSn, at 1.7 and 2.6 times the measured."}, "notes": ["BoltzTraP2 interpolated the bands from 1066 irreducible k-points. The sums over the Fermi surface are at 300 K, without spin–orbit coupling. The plasma frequency is Drude's, unscreened. All electrons are taken to have one mean free path λ, which isn't calculated. Correlations that make electrons heavier are left out."], "caution": "The crystal's structure or ground state is in some doubt; see the notes after the results.", "values": {"plasma_frequency_eV": 5.46, "rms_fermi_velocity_1e5_m_per_s": 3.6, "resistivity_times_mean_free_path_1e-16_ohm_m2": 7.24, "lowest_plasma_frequency_eV": 4.32, "highest_plasma_frequency_eV": 5.95, "resistivity_times_mean_free_path_along_best_axis_1e-16_ohm_m2": 6.25, "resistivity_times_mean_free_path_along_worst_axis_1e-16_ohm_m2": 10.6}, "structure": {"cell": {"a": 2.876, "c": 9.937}, "sites": [["Rh", "4e", 0, 0, 0.3452], ["Ga", "2a", 0, 0, 0]], "relaxed_in": "r²SCAN", "starting_structure": "a calculated one from the Alexandria database"}, "ground_state": {"method": "r²SCAN", "program": "dft", "energy_above_hull_meV_per_atom": 78, "magnetic_order": "none"}, "notes_on_the_results": {"notes": ["The plasma frequency is 5.95 eV in the ab plane and 4.32 along c, with a root mean square of 5.46. On their own k-mesh, these sums have 1.21 states per eV and atom at the Fermi level.", "The resistivity times λ is 6.25 × 10⁻¹⁶ Ω m² in the ab plane and 10.6 along c, with a harmonic mean of 7.24.", "The remaining notes are on the crystal's structure and ground state.", "The crystal lies 78 meV per atom above another structure of this formula, one from Alexandria in space group Pnma."]}, "run_times": {"this_property": ["r²SCAN single point with band energies, 5 runs (3 atoms, 1,125 k-points): from 10 s (bands at 161 k-points) to 14 s (bands at 1,066 k-points) on 4 vCPUs (Intel Xeon), summing to 60 s.", "BoltzTraP2, band interpolation and Boltzmann transport, 3 runs (3 atoms, 5 bands): from 7 s (161 irreducible k-points) to 11 s (1,066 irreducible k-points) on 4 vCPUs (AMD EPYC), summing to 27 s.", "Together these used 5.8 vCPU-minutes."]}}